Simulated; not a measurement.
{"formula": "KLiInBr3", "space_group": "P2_1/m", "property": "orbital make-up of the electronic states", "method": {"name": "r²SCAN+rVV10, with Löwdin's projections of the states", "program": "our DFT code", "known_error": "In our tests on 61 crystals, our DFT code and VASP agreed within 0.05 eV on a centre and 1 point on a share nine times in ten, but another choice of orbitals often changes a share by 10 to 60% of itself, and typically moves a centre by 0.1 eV, or by 0.3 for an early metal's d and 0.7 for a metal's p."}, "notes": ["Our DFT code projects the states on free atoms' orbitals, made orthogonal by Löwdin's method, and our own script averages over energy, so counts and shares are approximate.", "A shell's centre is the mean energy of the middle 80% of its filled states, over all its element's atoms, and its marks are the means around their 10% and 90% points. Its count includes its share of the bonds, so a formally empty shell has one too.", "Energies are from the valence-band top, and states are counted down to −17 eV. A shell may have gaps between its marks, so its centre is a mean and needn't be a level. Weight in a distant band can pull a mark far out, and the centre too.", "The shares of the highest filled and the lowest empty state are means over any states that are degenerate with them. Those within 0.3 eV can differ, since a flatter band nearby can outweigh that state.", "The rest of the states lies in shells that aren't named, such as most elements' outer s, or in no orbital, as between the atoms. Most metals' empty p shells aren't projected on, so their neighbours' counts and shares take in part of that weight.", "These states are calculated without spin–orbit coupling, which would split Br 4p and In 5p.", "The remaining notes are on the crystal's structure and ground state.", "The gap of a halide in r²SCAN+rVV10 is typically 25 to 35% too narrow, by our tests."], "structure": {"cell": {"a": 9.685, "b": 4.259, "c": 9.66, "beta": 91.42}, "sites": [["K", "2e", 0.1804, 0.25, 0.1349], ["Li", "2e", 0.5856, 0.25, 0.1004], ["In", "2e", 0.1964, 0.25, 0.6075], ["Br", "2e", 0.5403, 0.25, 0.8369], ["Br", "2e", 0.84, 0.25, 0.1273], ["Br", "2e", 0.8948, 0.25, 0.627]], "relaxed_in": "r²SCAN+rVV10", "starting_structure": "a calculated one from the Alexandria database"}, "values": {"filled_shells": {"K 3p": {"electrons_per_atom": 6.0, "centre_eV": -12.97, "lower_mark_eV": -13.1, "upper_mark_eV": -12.9}, "In 5s": {"electrons_per_atom": 1.9, "centre_eV": -2.21, "lower_mark_eV": -4.3, "upper_mark_eV": -0.1}, "In 5p": {"electrons_per_atom": 0.9, "centre_eV": null, "lower_mark_eV": null, "upper_mark_eV": -0.5}, "Br 4p": {"electrons_per_atom": 5.6, "centre_eV": -2.24, "lower_mark_eV": -3.4, "upper_mark_eV": -1.3}}, "shares_within_0.3_eV_of_the_valence_band_top_percent": {"Br 4p": 45, "In 5s": 44, "In 5p": 9, "the rest": 2}, "shares_within_0.3_eV_of_the_conduction_band_bottom_percent": {"In 5p": 76, "Br 4p": 10, "In 5s": 2, "the rest": 13}, "shares_of_the_highest_filled_state_percent": {"Br 4p": 48, "In 5s": 41, "In 5p": 9, "the rest": 1}, "shares_of_the_lowest_empty_state_percent": {"In 5p": 76, "Br 4p": 13, "the rest": 11}}, "ground_state": {"method": "r²SCAN+rVV10", "program": "our DFT code", "energy_above_hull_meV_per_atom": 47, "magnetic_order": "none"}, "notes_on_the_results": {"notes": ["Part of In 5p lies far down, among the s bands, which pull its lower mark down to −14.4 eV, and can pull its centre too, which comes out at −3.70 eV, so neither is given as a value.", "The highest energy at which K 3p holds most of the states is −12.82 eV, and the next band begins 8.30 eV above that."]}, "run_times": {"this_property": ["Our DFT code, r²SCAN+rVV10 single point with density of states (12 atoms, 54 k-points, 468-point k-mesh for the density of states): 33 s on 16 vCPUs (Intel Xeon)."]}}